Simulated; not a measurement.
{"formula": "Co5Ni2Ga", "space_group": "Amm2", "property": "Bader charges", "method": {"name": "r²SCAN, with Bader's analysis of the density", "program": "our DFT code", "known_error": "In our tests on over 100 crystals, our DFT code's and VASP's mean charges of an element differed by 0.01 e in the median, and by about 0.3 e at most, in perchlorates, where our DFT code's match a calculation with all the electrons."}, "notes": ["A Bader charge is not an oxidation state: in a salt it's usually smaller, and in an alloy it also counts how the atoms share the space.", "Our own script averages the atoms' charges, and gives any maximum of the density on a bond between two like atoms of a non-metal or metalloid to those atoms.", "Electrons between the atoms, as in an electride, count as an atom's unless the density has a maximum there.", "The remaining notes are on the crystal's structure and ground state.", "r²SCAN puts the magnetic metals Cr, Fe and Co too low in energy beside many of their compounds, so one that has been made can seem unstable, most of all where that element is among its competing phases.", "r²SCAN can give a metal moments that are too large, or that the real one lacks, and can choose the wrong order."], "values": {"mean_charges_e": {"Co": 0.05, "Ni": -0.26, "Ga": 0.28}, "mean_basin_volumes_Å3": {"Co": 10.8, "Ni": 11.2, "Ga": 11.2}}, "structure": {"cell": {"a": 4.059, "b": 4.92, "c": 8.793}, "sites": [["Co", "2a", 0, 0, 0], ["Co", "4d", 0, 0.2499, 0.2535], ["Co", "4e", 0.5, 0.2454, 0.9059], ["Ni", "2a", 0, 0, 0.4978], ["Ni", "2b", 0.5, 0, 0.1592], ["Ga", "2b", 0.5, 0, 0.652]], "relaxed_in": "r²SCAN", "starting_structure": "a calculated one from the Open Quantum Materials Database"}, "ground_state": {"method": "r²SCAN", "program": "our DFT code", "energy_above_hull_meV_per_atom": 84, "magnetic_order": "ferromagnetic"}, "run_times": {"this_property": ["Our DFT code, r²SCAN single point with Bader charges (8 atoms, 960 k-points, spin-polarised): 84 s on 16 vCPUs (AMD EPYC)."]}}